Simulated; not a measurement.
{"formula": "Y4CoPt3", "space_group": "Pmm2", "property": "relaxed structure and formation energy", "method": {"name": "r²SCAN", "program": "our DFT code", "known_error": "On magnetic metals in our tests, it missed measured formation enthalpies by 0.08 eV per atom and volumes by 2% on average. Its competing phases and elements may have used any of our builds. Put on one zero, their energies agreed within 0.13 meV per atom in nine of ten, but about one magnetic run in fifty ended in another state."}, "notes": ["The values with spin–orbit coupling rest on a further run, with no atom moved and the spins started along c. All the others leave it out. In our tests on six compounds, our DFT code and VASP differed by 0.01 eV per atom on average in the coupling's effect on the formation energy.", "The hull is built from a list of measured and predicted phases of these elements, in the same method. Most of those were relaxed by a learned potential and then loosely by DFT, which in a few left the potential's cell as it was.", "In our tests the cohesive energies of 22 transition metals missed by 0.4 eV per atom on average, and a compound carries its elements' errors in proportion.", "The states at the Fermi level are averaged over about 0.1 eV.", "A label such as Y1 counts that element's sites, in the structure's order.", "The formation energy is relative to hcp Y (ferromagnetic in r²SCAN, unlike the real metal; the moments lower that metal by about 40 meV per Y atom), ferromagnetic fcc Co (lower in r²SCAN than its usual form) and fcc Pt.", "Our list of phases has no other structure of this formula, so none was compared.", "r²SCAN puts the magnetic metals Cr, Fe and Co too low in energy beside many of their compounds, so one that has been made can seem unstable, most of all where that element is among its competing phases. In our tests, the formation energies of CoSb, Co₂P, Zr₂Co, HfCo₂, FeGe, FeSi and Cr₃Si lay about 0.1 to 0.2 eV per atom above measured ones, but those of Pt's alloys with Cr or Fe (CrPt₃, FePt, FePt₃ and Fe₃Pt) lay about as far below.", "r²SCAN can give a metal moments that are too large, or that the real one lacks, and can choose the wrong order."], "values": {"formation_energy_eV_per_atom": -1.0, "energy_above_hull_meV_per_atom": 61, "cohesive_energy_eV_per_atom": 5.78, "band_gap_eV": 0.0, "states_at_fermi_level_per_eV_per_atom": 0.7, "unenhanced_sommerfeld_coefficient_mJ_per_K2_per_mol_of_atoms": 1.66, "density_g_per_cm3": 9.4, "volume_Å3_per_atom": 22.08, "magnetic_order": "ferromagnetic", "kind_of_order_is_decided_in_this_method": true, "net_moment_μB_per_formula_unit": 1.25, "formation_energy_with_spin_orbit_eV_per_atom": -0.98, "band_gap_with_spin_orbit_eV": 0.0, "states_at_fermi_level_with_spin_orbit_per_eV_per_atom": 0.7, "dimensions_of_bonding": 3, "is_polar": true, "nearest_neighbours_Å": {"Co–Pt": 2.63, "Pt–Pt": 2.85, "Y–Pt": 2.9}, "neighbours": {"Y1": "3 Pt (1 at 2.90 and 2 at 3.03 Å), 4 Co at 2.98 Å and 6 Y (4 at 3.71 and 2 at 3.72 Å)", "Y2": "5 Pt (1 at 2.90 and 4 at 2.96 Å), 2 Co at 2.96 Å and 6 Y at 3.72 Å", "Y3": "7 Pt (4 at 2.92, 1 at 3.07 and 2 at 3.11 Å) and 6 Y (2 at 3.67 and 4 at 3.72 Å)", "Y4": "6 Pt (4 at 2.93 and 2 at 3.12 Å), 1 Co at 3.15 Å and 6 Y (2 at 3.67 and 4 at 3.71 Å)", "Pt1 and Pt2": "2 Pt at 2.85 Å and 7 Y at 2.90 to 3.12 Å", "Pt3": "2 Co at 2.63 Å (108° apart) and 7 Y (4 at 2.96, 2 at 3.03 and 1 at 3.07 Å)", "Co": "2 Pt at 2.63 Å (108° apart) and 7 Y (2 at 2.96, 4 at 2.98 and 1 at 3.15 Å)"}, "shortest_distances_of_other_pairs_Å": {"Co–Co": 3.86}, "lowest_mixture_of_other_formulas": [{"formula": "YPt", "space_group": "Pnma", "share_of_atoms": 0.516, "formation_energy_eV_per_atom": -1.351, "structure_is_from": "the Materials Project"}, {"formula": "Y5Pt3", "space_group": "P4/ncc", "share_of_atoms": 0.312, "formation_energy_eV_per_atom": -1.088, "structure_is_from": "Alexandria"}, {"formula": "Y3Co8", "space_group": "Im-3m", "share_of_atoms": 0.172, "formation_energy_eV_per_atom": -0.14, "structure_is_by_analogy": true}], "energy_above_that_mixture_meV_per_atom": 61}, "structure": {"cell": {"a": 3.862, "b": 4.258, "c": 10.744}, "sites": [["Y", "1a", 0, 0, 0], ["Y", "1b", 0, 0.5, 0.2841], ["Y", "1c", 0.5, 0, 0.5037], ["Y", "1d", 0.5, 0.5, 0.782], ["Pt", "1a", 0, 0, 0.7302], ["Pt", "1b", 0, 0.5, 0.5541], ["Pt", "1c", 0.5, 0, 0.2178], ["Co", "1d", 0.5, 0.5, 0.0748]], "relaxed_in": "r²SCAN", "before_relaxation": {"source": "a guess, made by putting other elements into a known structure and scaling its cell", "space_group": "Pmm2", "cell": {"a": 3.894, "b": 4.231, "c": 10.581}, "sites": [["Y", "1a", 0, 0, 0], ["Y", "1b", 0, 0.5, 0.2846], ["Y", "1c", 0.5, 0, 0.5039], ["Y", "1d", 0.5, 0.5, 0.784], ["Pt", "1a", 0, 0, 0.7085], ["Pt", "1b", 0, 0.5, 0.5741], ["Pt", "1c", 0.5, 0, 0.222], ["Co", "1d", 0.5, 0.5, 0.0681]]}}, "notes_on_the_results": {"notes": ["DFT reaches this structure both by itself and after a learned potential has taken the relaxation's first steps. No distortion of lower symmetry was looked for, except any that an order of spins or orbitals brings, so the crystal may be unstable against one."]}, "run_times": {"relaxation_and_ground_state": ["The learned potential PET-OMat, first guess at the structure, which DFT may not use (8 atoms): 12 s on 4 vCPUs (AMD EPYC).", "Our DFT code, r²SCAN single point, 8 runs (8 atoms): from 20 s (270 k-points, light settings) to 39 s (320 k-points, spin-polarised, light settings) on 4 vCPUs (AMD EPYC), summing to 4.0 min.", "Our DFT code, r²SCAN single point, 11 runs (spin-polarised): from 23 s (16 atoms, 120 k-points, light settings) to 2.5 min (32 atoms, 132 k-points) on 16 vCPUs (AMD EPYC), summing to 8.4 min.", "Our DFT code, r²SCAN relaxation (8 atoms, 240 k-points, spin-polarised, 7 steps): 30 s on 16 vCPUs (AMD EPYC).", "Our DFT code, r²SCAN relaxation (8 atoms, 80 k-points, spin-polarised, 6 steps): 35 s on 4 vCPUs (AMD EPYC).", "Our DFT code, r²SCAN single point with band energies (8 atoms, 528 k-points, bands at 236 k-points, spin-polarised): 33 s on 16 vCPUs (AMD EPYC).", "Our DFT code, r²SCAN single point with density of states (8 atoms, 120 k-points, 960-point k-mesh for the density of states, spin-polarised): 22 s on 16 vCPUs (AMD EPYC).", "Our DFT code, r²SCAN+SOC single point with density of states (8 atoms, 120 k-points, 960-point k-mesh for the density of states): 57 s on 16 vCPUs (AMD EPYC).", "Together these used 3.2 vCPU-hours."]}}